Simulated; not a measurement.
{"formula": "Cs2TlRuF6", "space_group": "Fm-3m", "property": "effective masses", "method": {"name": "r²SCAN without spin–orbit coupling or phonons, as the bare bands' conductivity masses, averaged over each edge's carriers at 300 K", "program": "The DFT code and BoltzTraP2 26.3.1"}, "notes": ["The distance to the next band is the least at one k-point, among the states within 0.1 eV of the edge.", "The masses are averaged over magnetic domains.", "A density-of-states mass is that of one band with both spins which would hold as many carriers.", "Spin–orbit coupling on its heavy atoms can change the masses markedly.", "The moments are held in their order, which a real crystal may have lost at 300 K. Another order, even of nearly the same energy, can halve or double a heavy mass.", "The remaining notes are on the crystal's structure and ground state.", "The magnetic orders were compared without spin–orbit coupling, which is strong on Ru, and can change which is lowest.", "r²SCAN can choose the wrong magnetic order, or give one to a crystal that really has none."], "caution": "Some of these results are doubtful; see the notes after them.", "values": {"electron_mass_mₑ": 38, "electron_density_of_states_mass_mₑ": 14, "effective_density_of_conduction_states_at_300_K_per_cm3": 1.3e+21, "conduction_bottom_at": "X", "distance_to_the_next_conduction_band_of_its_spin_eV": 1.29, "distance_to_the_conduction_bottom_of_the_other_spin_eV": 1.25, "hole_mass_mₑ": 35, "hole_density_of_states_mass_mₑ": 21, "effective_density_of_valence_states_at_300_K_per_cm3": 2.4e+21, "valence_top_at": "X", "distance_to_the_next_valence_band_of_its_spin_eV": 0.0, "distance_to_the_valence_top_of_the_other_spin_eV": 0.38}, "structure": {"cell": {"a": 9.281}, "sites": [["Cs", "8c", 0.25, 0.25, 0.25], ["Tl", "4a", 0, 0, 0], ["Ru", "4b", 0.5, 0.5, 0.5], ["F", "24e", 0.2837, 0, 0]], "relaxed_in": "r²SCAN", "starting_structure": "a calculated one from the Materials Project"}, "ground_state": {"method": "r²SCAN", "program": "dft", "energy_above_hull_meV_per_atom": 17, "magnetic_order": "ferromagnetic", "kind_of_order_is_decided_in_this_method": false}, "notes_on_the_results": {"notes": ["The valence band comes within 0.02 eV of its top at X too.", "The gap of these bands, 0.84 eV, is well under HSE06's, 2.70, so their edges may be other states than the real ones, or have other shapes.", "The remaining notes are on the crystal's structure and ground state.", "The magnetic order is undecided, since the lowest states are too close to rank with confidence.", "A distortion to a lower symmetry strains the crystal by up to 0.7% and shifts atoms by up to 0.03 Å, which is averaged out in the structure that is given.", "Without a U, the gap in r²SCAN of a compound with moments on an open d shell can be several times too narrow."], "on_the_method": {"known_error": "We have no test on magnets or on bands as narrow as its electrons' and holes', whose masses depend strongly on the functional, and whose real carriers often hop as small polarons."}}, "run_times": {"this_property": ["r²SCAN single point with band energies, 4 runs (10 atoms, 200 k-points, spin-polarised): from 11 s (bands at 40 k-points) to 38 s (bands at 320 k-points) on 16 vCPUs, summing to 85 s.", "r²SCAN single point with band energies (10 atoms, 200 k-points, bands at 1 k-point, spin-polarised): 14 s on 4 vCPUs (Intel Xeon).", "BoltzTraP2, band interpolation and Boltzmann transport (10 atoms, 5 bands, 77 irreducible k-points): 5 s on 4 vCPUs (Intel Xeon).", "Together these used 24 vCPU-minutes."]}}